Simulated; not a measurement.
{"formula": "K2CO3", "space_group": "P6_3/mmc", "property": "electric field gradients and quadrupole couplings", "method": {"name": "r²SCAN", "program": "dft", "known_error": "In our tests on 74 crystals, 83 quadrupole couplings of various elements lay typically 10% from the measured ones, and within 25% four times in five, though small ones can be far off."}, "notes": ["The gradients are for atoms at rest. Vzz is the tensor's principal value of largest size. A coupling is the size of eQVzz/h, for the isotope's tabulated quadrupole moment Q (Stone, IAEA, INDC(NDS)-0833, 2021). A site's number counts its element's sites in the structure's order.", "The remaining notes are on the crystal's structure and ground state.", "A real form can lie above another if it is made at high pressure or temperature. DFT can also misrank two forms, as r²SCAN puts rutile above anatase, and hcp Co above bcc.", "The gap in r²SCAN is typically 20 to 30% too narrow, by our tests."], "caution": "Some of these results are doubtful; see the notes after them.", "structure": {"cell": {"a": 5.741, "c": 6.829}, "sites": [["K", "2a", 0, 0, 0], ["K", "2c", "1/3", "2/3", 0.25], ["C", "2d", "1/3", "2/3", 0.75], ["O", "6h", 0.7965, 0.593, 0.25]], "relaxed_in": "r²SCAN", "starting_structure": "a calculated one from the Materials Project"}, "values": {"sites": {"K1": {"Vzz_1e21_V_per_m2": -0.45, "asymmetry": 0.0, "Vzz_axis": "along c", "isotope": "39K", "quadrupole_coupling_size_MHz": 0.661, "highest_NQR_line_MHz": 0.33}, "K2": {"Vzz_1e21_V_per_m2": 4.53, "asymmetry": 0.0, "Vzz_axis": "along c", "isotope": "39K", "quadrupole_coupling_size_MHz": 6.61, "highest_NQR_line_MHz": 3.31}, "C": {"Vzz_1e21_V_per_m2": 3.14, "asymmetry": 0.0}, "O": {"Vzz_1e21_V_per_m2": -12.0, "asymmetry": 0.97, "isotope": "17O", "quadrupole_coupling_size_MHz": 7.43, "highest_NQR_line_MHz": 1.98}}}, "ground_state": {"method": "r²SCAN", "program": "dft", "energy_above_hull_meV_per_atom": 15, "magnetic_order": "none"}, "notes_on_the_results": {"notes": ["Where the asymmetry is near 1, Vzz's sign and axis say little.", "The remaining notes are on the crystal's structure and ground state.", "The crystal lies 15 meV per atom above another structure of this formula, a measured one (COD 9009644) in space group P2_1/c."]}, "run_times": {"this_property": ["r²SCAN single point with electric field gradients (12 atoms, 294 k-points): 7 s on 4 vCPUs (AMD EPYC)."]}}